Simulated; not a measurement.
{"formula": "Cs2LaCeS4", "space_group": "P-3m1", "property": "magnetic ground state among collinear orders", "method": {"name": "r²SCAN+rVV10", "program": "dft", "known_error": "On compounds of Ce, Yb and the actinides in our tests, it told rightly whether a magnet has a net moment or is an antiferromagnet in 29 of 41, and gave moments to 30 of 43 that have no magnetic order. Its competing phases and elements may have used any of our builds. Put on one zero, their energies agreed within 0.13 meV per atom in nine of ten, but about one magnetic run in fifty ended in another state."}, "notes": ["The moments are spins alone, and a site's is that within a sphere whose radius is about 0.4 of its atom's shortest bond.", "r²SCAN leaves the 4f electron of trivalent Ce at the Fermi level, which can make an insulator a metal. A partly filled 4f shell has several states in r²SCAN, and a calculation can end in one that is up to 0.1 eV per atom above the lowest.", "Beside the open 4f shell of trivalent Ce, Eu or Yb, the gap in r²SCAN+rVV10 usually opens at the 4f levels, and was 4 to 8 times too narrow in our tests on five oxides.", "The moment on Ce is the spin alone, without the orbital moment, which opposes the spin and is usually larger."], "caution": "Some of these results are doubtful; see the notes after them.", "structure": {"cell": {"a": 4.281, "c": 16.034}, "sites": [["Cs", "2d", "1/3", "2/3", 0.2512], ["La", "1a", 0, 0, 0], ["Ce", "1b", 0, 0, 0.5], ["S", "2d", "1/3", "2/3", 0.5932], ["S", "2d", "1/3", "2/3", 0.9043]], "relaxed_in": "r²SCAN+rVV10", "starting_structure": "a calculated one from the Open Quantum Materials Database"}, "values": {"magnetic_order": "ferromagnetic", "kind_of_order_is_decided_in_this_method": false, "net_moment_μB_per_formula_unit": 1.0, "magnetisation_T": 0.046, "site_moments_μB": {"Ce": 1.0}, "list_of_orders": [{"order": "spins opposed in 2/3 of the Ce–Ce pairs at 4.28 Å, 1/3 at 7.41 Å and all at 16.03 Å", "energy_meV_per_magnetic_atom": -0.1}, {"order": "spins opposed in none of the Ce–Ce pairs at 4.28 Å, none at 7.41 Å and all at 16.03 Å", "energy_meV_per_magnetic_atom": 0.0}, {"order": "parallel spins", "energy_meV_per_magnetic_atom": 0}, {"order": "spins opposed in 2/3 of the Ce–Ce pairs at 4.28 Å, 2/3 at 7.41 Å and all at 16.03 Å", "energy_meV_per_magnetic_atom": 0.0}]}, "ground_state": {"method": "r²SCAN+rVV10", "program": "dft", "energy_above_hull_meV_per_atom": 1}, "notes_on_the_results": {"notes": ["By their coarse meshes of k-points, the list's energies can be several meV off.", "The lowest orders that were compared lie within 1 meV per magnetic atom of each other, so in this method the crystal would order only below about 10 K, if at all, unless other pairs of spins couple more strongly.", "The magnetic order is undecided, since the lowest states are too close to rank with confidence. One of them has opposed spins and no net moment, and the values are for another.", "No state is clearly lower than this one, of those found from six collinear starts. The list's distances and energies, per Ce, are from rougher runs with fewer k-points, on the structure relaxed from parallel spins. With the full k-points, and relaxed only where that promised a gain, the best other state lies 0.1 meV per Ce lower. That is so slight that parallel spins are shown by convention. The list leaves out further states, from +0.1 up."]}}